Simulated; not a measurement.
{"formula": "BaPd2SnS4", "space_group": "C2", "property": "band gap", "method": {"name": "HSE06, without phonons or spin–orbit coupling, but for the values that name the coupling", "program": "dft", "known_error": "In our tests on nine compounds of Pd, Pt or Ir without moments, none an oxide, fluoride or chloride, HSE06 missed the measured gap by 0.3 eV on average, either way."}, "notes": ["HSE06's band edges were sought on its k-mesh, at points where the ground state's bands lie at or near their edges, and where its own levels pointed to a narrower gap. So a place that symmetry doesn't fix is usually taken from those bands, and is only rough.", "The change that spin–orbit coupling makes to the gap is from HSE06 made self-consistent with it.", "Coordinates of k are in the reciprocal axes of the conventional cell."], "values": {"band_gap_eV": 1.16, "gap_type": "indirect", "valence_top_at": "zone-boundary point k = (1, 0, −0.5)", "conduction_bottom_at": "near k = (0.36, 0, −0.07)", "least_direct_gap_eV": 1.62, "least_direct_gap_at": "near k = (0.53, 0, −0.2)", "band_gap_with_spin_orbit_eV": 1.14, "least_direct_gap_with_spin_orbit_eV": 1.56}, "structure": {"cell": {"a": 11.508, "b": 5.301, "c": 8.024, "beta": 131.22}, "sites": [["Ba", "2a", 0, 0, 0], ["Pd", "4c", 0.1499, 0.8403, 0.5613], ["Sn", "2b", 0, 0.4112, 0.5], ["S", "4c", 0.1198, 0.5213, 0.3249], ["S", "4c", 0.1815, 0.1311, 0.8094]], "relaxed_in": "r²SCAN", "starting_structure": "a calculated one from the Alexandria database"}, "ground_state": {"method": "r²SCAN", "program": "dft", "energy_above_hull_meV_per_atom": 105, "band_gap_eV": 0.82, "band_gap_with_spin_orbit_eV": 0.81, "magnetic_order": "none"}, "run_times": {"this_property": ["HSE06 single point with band energies, 2 runs (8 atoms): 7 s (24 k-points, bands at 3 k-points) and 25 s (75 k-points, bands at 12 k-points) on 16 vCPUs (AMD EPYC).", "HSE06 single point (8 atoms, 75 k-points): 14 s on 16 vCPUs (AMD EPYC).", "HSE06+SOC single point with band energies (8 atoms, 24 k-points, bands at 3 k-points): 40 s on 16 vCPUs (AMD EPYC).", "Together these used 23 vCPU-minutes."]}}